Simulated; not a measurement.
{"formula": "FrLiCm2O4", "space_group": "Cmcm", "property": "band gap", "method": {"name": "HSE06, without phonons or spin–orbit coupling, but for the values that name the coupling", "program": "dft", "known_error": "We have no test on such magnets, and in our tests on four magnetic dioxides of actinides HSE06 missed the measured gap by 0.3 eV on average."}, "notes": ["Whether the gap is direct is judged in the zone of the magnetic cell, which is twice as large as the crystal's primitive cell and folds its bands.", "That is with the moments along c, and is only an estimate, since a magnet's band edges may be other states in the two methods.", "The remaining notes are on the crystal's structure and ground state.", "Nearly all the compounds of Cm and Fr from which the hull is built are copies of like elements' compounds, so a missing competing phase is likelier than usual.", "r²SCAN can choose the wrong magnetic order, or give one to a crystal that really has none."], "caution": "The crystal's structure or ground state is in some doubt; see the notes after the results.", "values": {"band_gap_eV": 4.0, "gap_type": "indirect, but nearly direct", "least_direct_gap_eV": 4.02, "band_gap_with_spin_orbit_eV": 3.58}, "structure": {"cell": {"a": 3.631, "b": 12.376, "c": 11.932}, "sites": [["Fr", "4c", 0, 0.0977, 0.25], ["Li", "4c", 0, 0.8157, 0.25], ["Cm", "8f", 0, 0.366, 0.0567], ["O", "4a", 0, 0, 0], ["O", "4c", 0, 0.3844, 0.25], ["O", "8f", 0, 0.2441, 0.5968]], "relaxed_in": "r²SCAN", "starting_structure": "a guess, made by putting other elements into another crystal's structure, with its cell estimated from like compounds, by learned potentials and a fit to DFT's volumes"}, "ground_state": {"method": "r²SCAN", "program": "dft", "energy_above_hull_meV_per_atom": 0, "band_gap_eV": 2.79, "band_gap_with_spin_orbit_eV": 2.37, "magnetic_order": "antiferromagnetic"}, "notes_on_the_results": {"notes": ["The gap with spin–orbit coupling is HSE06's, less the 0.42 eV that the coupling takes from the gap in r²SCAN on this structure.", "The remaining notes are on the crystal's structure and ground state.", "The ground state's band edges weren't searched for again with spin–orbit coupling, so its gap with that may be too wide."]}, "run_times": {"this_property": ["HSE06 single point with band energies (32 atoms, 8 k-points, bands at 2 k-points, spin-polarised): 8.6 min on 32 vCPUs (Intel Xeon)."]}}